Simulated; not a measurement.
{"material": "amorphous Si₅₇Ta₄₃ oxide", "family": "silicate, aluminate and oxynitride glasses", "design": {"Al": 0, "Mg": 0, "Sr": 0, "La": 0, "Y": 0, "Sc": 0, "Ta": 43, "Ti": 0, "nitrogen": 0}, "nominal_atomic_percent": {"Si": 17.73, "Ta": 13.38, "O": 68.9}, "method": "A learned potential (a NEP fitted to r²SCAN) cooled 16 melts of about 402 atoms from 3727 K at 7 K/ps in LAMMPS. Anions were kept from pairing in the melts, and any percentage of N in the name is of the anions. The densities and neighbours are the potential's, at 300 K, over the 16 that stayed amorphous. The mean coordination counts the anions around a cation, which lie within 2.1 Å of Si and 2.6 Å of Ta. The neighbours are counted in the same way. The rest are means over small cells, which the potential quenched faster. r²SCAN in the DFT code relaxed the atoms without spin, in a cell whose volume the potential had set, and HSE06 was run on the result. A gap lies between a cell's highest filled and lowest empty levels at Γ, so tail and defect states count. The formation energy is from the elements' crystals and O₂ and N₂ molecules, with no correction. The quench is many orders of magnitude faster than any real melt's, and the glass has no hydrogen or pores, so a deposited film may be denser or lighter. This composition may crystallise or unmix when it is really melted.", "check_against_measurements": {"summary": "This method's density was compared with 56 measurements on bulk silicate, aluminate and oxynitride glasses, of which 23 were new after the potential's last refit. It was 4% low on average and 11% low at worst, in the only glass with Ta, and a change between two glasses was off by 3.7% (root mean square). Only one glass had Ti, and every one with nitrogen also had Mg, Sr, Sc, Y or La. The number density is the same quantity over the known mean mass, so it has the same errors. No deposited film was compared, and nor was any gap, formation energy or coordination number.", "properties": {"density": {"bar": "met", "least_change_taken_as_resolved": "8%"}, "number density": {"bar": "met", "least_change_taken_as_resolved": "8%"}}}, "density_g_per_cm3": {"mean": 4.187, "standard_error": 0.02}, "atoms_per_nm3": {"mean": 62.692, "standard_error": 0.289}, "mean_coordination": {"mean": 4.534, "standard_error": 0.005}, "formation_energy_ev_per_atom": {"mean": -2.926, "standard_error": 0.007}, "r2scan_gap_ev": {"mean": 4.018, "standard_error": 0.053}, "hse06_gap_ev": {"mean": 5.119, "standard_error": 0.054}, "each_glass_density_g_per_cm3": [4.163, 4.332, 4.063, 4.145, 4.266, 4.164, 4.218, 4.222, 4.176, 4.28, 4.127, 4.255, 4.131, 4.276, 4.104, 4.072], "neighbours": {"Si": {"O": {"number": 4.0, "distance_angstrom": 1.625}}, "Ta": {"O": {"number": 5.24, "distance_angstrom": 1.957}}}, "small_cells": {"asked": 6, "relaxed": 6, "with_hse06": 6, "whose_relaxation_ended_early": 0, "with_crystalline_order": 0}, "run_times": ["a learned potential's quench at 7 K/ps in LAMMPS, 4 melts to a run, 4 runs (402 atoms): 2,607 to 3,327 s each on 4 vCPUs (AMD EPYC, Intel Xeon).", "a learned potential's quench of 6 small cells in LAMMPS (77 atoms): 157 s on 4 vCPUs (AMD EPYC).", "r²SCAN relaxation, 6 runs (77 to 84 atoms): 53 to 91 s each on 16 vCPUs (Intel Xeon).", "r²SCAN single point, 6 runs (77 to 84 atoms): 7 to 12 s each on 16 vCPUs (Intel Xeon).", "HSE06 single point, 6 runs (77 to 84 atoms): 22 to 38 s each on 16 vCPUs (Intel Xeon)."]}